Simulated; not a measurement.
{"formula": "FeNiGe", "space_group": "P6_3/mmc", "property": "magnetic ground state among collinear orders", "method": {"name": "r²SCAN", "program": "dft", "known_error": "On metals of V to Ni other than oxides and halides in our tests, it told rightly whether a magnet has a net moment or is an antiferromagnet in 82 of 96, made strong magnets' net moments 14% too large on average, and gave moments to 13 of 22 that have no magnetic order. Its competing phases and elements may have used any of our builds. Put on one zero, their energies agreed within 0.13 meV per atom in nine of ten, but about one magnetic run in fifty ended in another state."}, "notes": ["The moments are spins alone, and a site's is that within a sphere whose radius is about 0.4 of its atom's shortest bond.", "r²SCAN puts the magnetic metals Cr, Fe and Co too low in energy beside many of their compounds, so one that has been made can seem unstable, most of all where that element is among its competing phases.", "Plain r²SCAN's moments in the antiferromagnetic metals that we tested were about right where the measured ones are large, but 1 to 2 μB too high where those are about 2 μB or less. Plain r²SCAN also gives moments, small or large, to many metals that have no magnetic order."], "caution": "Some of these results are doubtful; see the notes after them.", "values": {"magnetic_order": "antiferromagnetic", "kind_of_order_is_decided_in_this_method": true, "net_moment_μB_per_formula_unit": 0.0, "site_moments_μB": {"Fe": [2.79, -2.79], "Ni": [0.08, -0.08]}, "list_of_orders_from_another_structure_or_filling": [{"order": "spins opposed in none of the Fe–Fe pairs at 2.54 Å, 2/3 at 4.07 Å and 2/3 at 7.05 Å", "energy_meV_per_magnetic_atom": -74}, {"order": "the ground state's order (spins opposed in none of the Fe–Fe pairs at 2.54 Å, 2/3 at 4.07 Å and 1/3 at 7.05 Å)", "energy_meV_per_magnetic_atom": -72}, {"order": "parallel spins", "energy_meV_per_magnetic_atom": 0}, {"order": "spins opposed in half of the Fe–Fe pairs at 2.54 Å, 2/3 at 4.07 Å and 2/3 at 7.05 Å", "energy_meV_per_magnetic_atom": 82}, {"order": "spins opposed in all of the Fe–Fe pairs at 2.54 Å, none at 4.07 Å and none at 7.05 Å", "energy_meV_per_magnetic_atom": 311}]}, "structure": {"cell": {"a": 4.069, "c": 5.074}, "sites": [["Fe", "2a", 0, 0, 0], ["Ni", "2c", "1/3", "2/3", 0.25], ["Ge", "2d", "1/3", "2/3", 0.75]], "relaxed_in": "r²SCAN", "starting_structure": "a calculated one from the Open Quantum Materials Database"}, "ground_state": {"method": "r²SCAN", "program": "dft", "energy_above_hull_meV_per_atom": 52}, "notes_on_the_results": {"notes": ["By their coarse meshes of k-points, the list's energies can be several meV off.", "The runs in the list of orders had another structure, spin state or filling of the orbitals than the ground state, so their energies don't measure the coupling of its spins.", "Spins are parallel out to 2.54 Å, and opposed in 2/3 of the Fe–Fe pairs at 4.07 Å and in 2/3 at 4.80 Å. The spins form (110) layers 2.0 Å apart, two up and two down.", "This is the lowest state found from eight collinear starts. The list's distances and energies, per Fe, are from rougher runs with fewer k-points, on the structure to which parallel spins first relaxed. With the two compared states relaxed and with the full k-points, this state lies 50 meV per Fe below parallel spins. The order that is lowest in the list ends 6.4 meV per Fe above this one. The list leaves out further states, from +111 up.", "Parallel spins gain 39 meV per Fe by a distortion that changes the crystal's symmetry, to which an opposed order led, and the comparison allows for that.", "In its magnetic order, a distortion strains the crystal by up to 2.1% and shifts atoms by up to 0.03 Å, which is averaged out in the structure that is given."]}}